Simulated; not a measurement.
{"formula": "Hf3N4", "space_group": "I-43d", "property": "the elastic constants, and the bulk, shear and Young's moduli", "method": {"name": "small strains, starting from the crystal as relaxed in PBE+D3", "program": "our DFT code", "run_in": "PBE+D3", "as_run": ["Our DFT code strained the relaxed crystal, in PBE+D3."], "in_general": "The cell is strained slightly along each independent direction, its atoms are relaxed, and the elastic constants are read from the stresses, in the ground state's own method and magnetic order. The moduli are Hill's means for a dense polycrystal at 0 K. They say how a perfect crystal gives at first, and nothing of when it yields or breaks. Our DFT code, VASP or ABINIT gives the forces and stresses, and our own scripts fit the constants to them. Outside our DFT code they also relax the atoms, and they correct VASP's stress for its cutoff."}, "notes": ["Our DFT code strained the relaxed crystal, in PBE+D3."], "structure": {"cell": {"a": 6.68}, "sites": [["Hf", "12a", 0.375, 0, 0.25], ["N", "16c", 0.0686, 0.0686, 0.0686]], "relaxed_in": "PBE+D3", "starting_structure": "a measured one from the Crystallography Open Database"}, "values": {"bulk_modulus_in_GPa": 237, "shear_modulus_in_GPa": 139, "Young's_modulus_in_GPa": 349}, "notes_on_the_results": {"notes": ["Elastic constants in GPa (atoms relaxed under strains of about 1%): C₁₁ = 438, C₁₂ = 137, C₄₄ = 132.", "A polycrystal, by Hill's mean: bulk modulus 237 GPa, shear modulus 139 GPa, Young's modulus 349 GPa, Poisson's ratio 0.26."]}, "run_times": {"this_calculation": ["Our DFT code, PBE+D3 relaxation in a fixed cell for the elastic constants, 3 runs (14 atoms, 5×5×5 k-mesh): from 8 s (1 step) to 24 s (5 steps) on 4 vCPUs (AMD EPYC), summing to 54 s."]}}